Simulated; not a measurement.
{"formula": "SbOF3", "space_group": "P-1", "property": "point defect", "of": {"defect": "Ni on Sb's site", "site": ["Sb", "2i", 0.0877, 0.3159, 0.5736]}, "method": {"name": "r²SCAN+rVV10 supercell at one k-point, searched from several starting structures in PBEsol, corrected for its size, and set against HSE06's band edges", "program": "VASP 6.6.1, with our DFT code for the band edges and the permittivity, and pydefect 0.10.1 for the correction", "known_error": "Twenty-nine levels of Ti to Cu, nearly all in tetrahedral semiconductors, were 0.2 eV from measured ones on average, but both in gaps of over 3.5 eV were 0.8 too high; formation energies were 0.5 eV off for Schottky and Frenkel pairs, nearly all in halides, and a like calculation of neutral oxygen vacancies was 0.8 eV off."}, "notes": ["Charges from +3 to −3 were calculated, in a supercell of 60 atoms whose images lie 9.6 Å apart. There, at one mean-value k-point, away from Γ, VASP relaxed 34 defect structures with PBEsol, and then, with r²SCAN+rVV10, the best at each charge that the defect held. A relaxation stops, often at its first step in the second functional, once it is predicted to gain under 4 meV more in the first or 8 meV in the second, and that gain is counted. One that runs out of steps may have up to 50 meV left. The size correction (after Kumagai and Oba) uses a static permittivity of 2.9 to 7.2 by axis. Of two sites it is on the one that is lowest at a charge of −3, by 1.04 eV in PBEsol. Its other charges were started only there, and on another site its levels may differ.", "Only the nearest neighbours are listed, so longer bonds may be left out.", "The remaining notes are on the crystal's structure and ground state.", "The gap of a halide in r²SCAN+rVV10 is typically 25 to 35% too narrow, by our tests."], "caution": "Some of these results are doubtful; see the notes after them.", "structure": {"cell": {"a": 5.428, "b": 7.787, "c": 8.277, "alpha": 95.44, "beta": 115.02, "gamma": 100.42}, "sites": [["Sb", "2i", 0.0284, 0.0281, 0.2103], ["Sb", "2i", 0.0877, 0.3159, 0.5736], ["O", "2i", 0.0314, 0.7688, 0.6785], ["O", "2i", 0.1288, 0.8903, 0.3969], ["F", "2i", 0.0641, 0.8587, 0.0159], ["F", "2i", 0.184, 0.4475, 0.8003], ["F", "2i", 0.2336, 0.559, 0.5192], ["F", "2i", 0.3437, 0.1038, 0.9061], ["F", "2i", 0.4011, 0.1293, 0.2699], ["F", "2i", 0.4458, 0.2766, 0.6463]], "relaxed_in": "r²SCAN+rVV10", "starting_structure": "a calculated one from the Alexandria database"}, "values": {"stable_charges": null, "transition_levels": null}, "ground_state": {"method": "r²SCAN+rVV10", "program": "our DFT code", "energy_above_hull_meV_per_atom": 33, "magnetic_order": "none"}, "notes_on_the_results": {"notes": ["The band edges are HSE06's, by our DFT code, 4.9 eV apart. Aligned by the mean electrostatic potential, HSE06's valence-band top lies 0.96 eV below r²SCAN+rVV10's, and its conduction-band bottom 0.39 eV above r²SCAN+rVV10's, whose gap is 3.55 eV with the supercell's settings. These values leave out spin–orbit coupling, which hardly changes the ground state's gap. Unless it is said below, a deep level stays put while those edges move, so its depth changes by that edge's shift.", "The defect's levels aren't settled, since at a charge of +3 the whole cell rearranged. Started from the same rearrangement, the perfect supercell gains nothing that matters in PBEsol, so the rearrangement is the defect's own, and reaches too far for this cell.", "The study goes on without counting those runs of the defect, so none of the numbers below is settled. That leaves no calculated state at a charge of +3, though one there may be stable. It may lie far lower, so any formation energy below may be far too high, and any charge beyond those that were calculated is a guess. As the Fermi level rises through the gap, the defect's charge goes from +2 to +1, then 0, then −1, then −2, then −3. (+2/+1) lies 0.01 eV above the valence-band top and 4.89 eV below the conduction-band bottom. (+1/0) lies 1.03 eV above the valence-band top and 3.87 eV below the conduction-band bottom. (0/−1) lies 2.22 eV above the valence-band top and 2.67 eV below the conduction-band bottom. (−1/−2) lies 3.01 eV above the valence-band top and 1.88 eV below the conduction-band bottom. (−2/−3) lies 4.73 eV above the valence-band top and 0.16 eV below the conduction-band bottom.", "At a charge of −3, with two unpaired electrons and 85% of the atoms' spin on one Ni, it has 2 O at 1.88 to 2.01 Å and 3 F at 1.96 to 2.07 Å, where Sb had 4 F at 1.86 to 2.08 Å and 2 O at 1.91 Å (of which 2 F are now 3.30 to 3.36 Å away), and lies 1.6 Å off the site, and one F atom has moved 1.6 Å off its site. At a charge of −2, with three unpaired electrons and 64% of the atoms' spin on one Ni, it has 2 O at 1.81 to 1.98 Å and 3 F at 1.92 to 1.99 Å, where Sb had 4 F at 1.86 to 2.08 Å and 2 O at 1.91 Å (of which 2 F are now 3.27 to 3.34 Å away), and lies 1.7 Å off the site, and one F atom has moved 1.5 Å off its site. At a charge of −1, it has 4 F at 1.73 to 1.99 Å and 2 O at 1.78 to 1.81 Å, where Sb had 4 F at 1.86 to 2.08 Å and 2 O at 1.91 Å. At a charge of 0, with one unpaired electron and 79% of the atoms' spin on one O, it has 4 F at 1.73 to 1.97 Å and 2 O at 1.81 Å, where Sb had 4 F at 1.86 to 2.08 Å and 2 O at 1.91 Å. At a charge of +1, with two unpaired electrons and 87% of the atoms' spin on two O, it has 4 F at 1.74 to 1.89 Å and 2 O at 1.79 to 1.87 Å, where Sb had 4 F at 1.86 to 2.08 Å and 2 O at 1.91 Å.", "Formation energy, not settled: 5.08 eV with the Fermi level in mid-gap (4.27 eV at the valence-band top and 0.59 eV at the conduction-band bottom), with chemical potentials, counted from the elements at 0 K, of −3.42 eV for Ni and −4.12 eV for Sb, in equilibrium with solid SbF₅ (structure by analogy), solid SbO₂F from our own calculations, solid Sb₇F₂₉ from the Materials Project and solid NiSb₂F₁₂ (structure by analogy). By these energies the crystal can't form from F₂ and O₂ at 1000 K and 1 bar (−1.09 eV for F and −1.10 eV for O), so, of the growths that its competing phases allow, the one that needs the least of those gases is taken, whether or not it is the best. These energies put the crystal 33 meV per atom above its competing phases of other formulas, so it is taken as level with them, which narrows the chemical potentials' range or fixes them.", "At a charge of 0 the defect can capture an electron from the conduction-band bottom, which frees 2.67 eV. Its luminescence isn't settled, since its levels aren't, so these numbers are only for information. The atoms then move, by 2.6 amu^½ Å in mass-weighted distance, and give 1.23 eV to phonons, so the emission peaks at 1.45 eV. Of that relaxation, 0.52 eV is the correction for the cell's size, mostly for the ions' polarisation beyond it. The motion and its forces are only those within the cell. By the forces that set off that motion, the phonons' mean energy is 56 meV, and so the Huang–Rhys factor is 22. That makes the band 0.62 eV wide at half its height in the cold, and 0.69 eV at 300 K. The two states' parabolas cross 0.43 eV up, which is the classical barrier to capture without light. Any error in HSE06's gap passes into these energies.", "At a charge of +3 at least one starting structure didn't settle, or rearranged the whole cell, and is left out. Where Ni has a partly filled d or f shell, its levels are less sure, since r²SCAN misplaces such a shell. The spin isn't settled, since with one unpaired electron the charge of −2 lies only about 0.01 eV higher than with three. At a charge of +2 a state with three unpaired electrons lay lowest in PBEsol, but had some of its charge in a band. So the one that was kept, with five unpaired electrons, may be an excited state, and that charge more stable than it seems. That near the valence-band top, and at so high a charge, (+2/+1) may not lie in the gap at all, given the error of the correction for the cell's size. That near the conduction-band bottom, and at so high a charge, (−2/−3) may not lie in the gap at all, given the error of the correction for the cell's size.", "These further numbers aren't settled. A state at a charge of +3 isn't counted, since the whole cell rearranged. If it is counted, then by r²SCAN+rVV10's own states, at +3, +2, +1, 0, −1, −2 and −3, the uncounted state at a charge of +3 misses being stable by 0.43 eV.", "The remaining notes are on the crystal's structure and ground state.", "The crystal's relaxation moved far from the starting structure.", "Another structure of this formula, one built by analogy with a form of IOF₃, in space group P2_12_12_1, whose strongest bonds, judged by their lengths, form a three-dimensional network, lies 27 meV per atom below the crystal."]}, "run_times": {"this_property": ["Our DFT code, r²SCAN single point (20 atoms, 40 k-points): 17 s on 4 vCPUs (AMD EPYC).", "Our DFT code, r²SCAN single point (20 atoms, 140 k-points): 16 s on 16 vCPUs (AMD EPYC).", "Our DFT code, r²SCAN single point with band energies, 2 runs (20 atoms, 40 k-points): 8 s (bands at 14 k-points) and 24 s (bands at 128 k-points) on 16 vCPUs (AMD EPYC).", "Our DFT code, HSE06 single point with band energies (20 atoms, 18 k-points, bands at 1 k-point): 51 s on 16 vCPUs (AMD EPYC).", "Our DFT code, r²SCAN single point with band energies (20 atoms, 72 k-points, bands at 4 k-points): 8 s on 16 vCPUs (AMD EPYC).", "Our DFT code, r²SCAN DFPT Γ-point phonons, permittivity and Born charges with their ground state (20 atoms, 40 k-points, further k-points of its own for the field's response): 82 s on 16 vCPUs (Intel Xeon).", "pydefect, finite-size charge corrections, 44 runs: 1 to 3 s each on 4 vCPUs, summing to 82 s.", "Its runs, timed or not, include those on the perfect crystal, and any on an element, but not those behind its hull of competing phases."]}}